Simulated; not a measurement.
{"formula": "C17H13AgClN3S", "space_group": "P-1", "property": "electric field gradients and quadrupole couplings", "method": {"name": "r²SCAN+rVV10", "program": "dft", "known_error": "In our tests on 74 crystals, 83 quadrupole couplings of various elements lay typically 10% from the measured ones, and within 25% four times in five, though small ones can be far off."}, "notes": ["The gradients are for atoms at rest. Vzz is the tensor's principal value of largest size. A coupling is the size of eQVzz/h, for the isotope's tabulated quadrupole moment Q (Stone, IAEA, INDC(NDS)-0833, 2021). A site's number counts its element's sites in the structure's order.", "Our tests had no ²H, and no ¹⁴N in a molecule. Where water or a CH₃, NH₃ or NH₄ group turns, a measured coupling is an average, and can be far smaller.", "The remaining notes are on the crystal's structure and ground state.", "r²SCAN+rVV10 puts Cu's and Ag's filled d levels too high, so such a compound's gap is typically 0.6 to 1.1 eV too narrow, and can close."], "caution": "Some of these results are doubtful; see the notes after them.", "structure": {"cell": {"a": 9.322, "b": 9.48, "c": 9.813, "alpha": 105.09, "beta": 102.62, "gamma": 107.89}, "sites": [["Ag", "2i", 0.0041, 0.0027, 0.3119], ["C", "2i", 0.0243, 0.2781, 0.0167], ["C", "2i", 0.1328, 0.9877, 0.1648], ["C", "2i", 0.1746, 0.5248, 0.1553], ["C", "2i", 0.1758, 0.4564, 0.6289], ["C", "2i", 0.2166, 0.9096, 0.9674], ["C", "2i", 0.2128, 0.6127, 0.6368], ["C", "2i", 0.2331, 0.6696, 0.2725], ["C", "2i", 0.2518, 0.5066, 0.0468], ["C", "2i", 0.2949, 0.3968, 0.644], ["C", "2i", 0.3219, 0.0567, 0.0578], ["C", "2i", 0.3437, 0.2503, 0.3065], ["C", "2i", 0.3674, 0.7907, 0.2801], ["C", "2i", 0.3685, 0.7094, 0.6597], ["C", "2i", 0.3859, 0.6281, 0.0537], ["C", "2i", 0.4436, 0.7703, 0.1725], ["C", "2i", 0.451, 0.4941, 0.668], ["C", "2i", 0.4892, 0.6508, 0.6766], ["N", "2i", 0.045, 0.3919, 0.1346], ["N", "2i", 0.1015, 0.8689, 0.0349], ["N", "2i", 0.2688, 0.101, 0.1771], ["H", "2i", 0.0546, 0.3803, 0.6106], ["H", "2i", 0.12, 0.6593, 0.6235], ["H", "2i", 0.1756, 0.6865, 0.3566], ["H", "2i", 0.2128, 0.8296, 0.865], ["H", "2i", 0.2668, 0.2744, 0.6363], ["H", "2i", 0.2678, 0.3176, 0.2978], ["H", "2i", 0.3404, 0.2157, 0.4041], ["H", "2i", 0.4296, 0.132, 0.0488], ["H", "2i", 0.3947, 0.8301, 0.6623], ["H", "2i", 0.4145, 0.9029, 0.3718], ["H", "2i", 0.4437, 0.6108, 0.9695], ["H", "2i", 0.4565, 0.553, 0.3224], ["H", "2i", 0.4489, 0.1337, 0.8149], ["S", "2i", 0.1564, 0.3153, 0.9163], ["Cl", "2i", 0.1775, 0.9533, 0.5598]], "relaxed_in": "r²SCAN+rVV10", "starting_structure": "a measured one from the Crystallography Open Database"}, "values": {"sites": {"Ag": {"Vzz_1e21_V_per_m2": -24.2, "asymmetry": 0.47}, "C1": {"Vzz_1e21_V_per_m2": -1.33, "asymmetry": 0.4}, "C2": {"Vzz_1e21_V_per_m2": -4.18, "asymmetry": 0.28}, "C3": {"Vzz_1e21_V_per_m2": -2.21, "asymmetry": 0.32}, "C4": {"Vzz_1e21_V_per_m2": 3.28, "asymmetry": 0.06}, "C5": {"Vzz_1e21_V_per_m2": -2.7, "asymmetry": 0.61}, "C6": {"Vzz_1e21_V_per_m2": 3.17, "asymmetry": 0.05}, "C7": {"Vzz_1e21_V_per_m2": 2.89, "asymmetry": 0.23}, "C8": {"Vzz_1e21_V_per_m2": -2.5, "asymmetry": 0.13}, "C9": {"Vzz_1e21_V_per_m2": 3.18, "asymmetry": 0.05}, "C10": {"Vzz_1e21_V_per_m2": -2.43, "asymmetry": 0.49}, "C11": {"Vzz_1e21_V_per_m2": 3.74, "asymmetry": 0.21}, "C12": {"Vzz_1e21_V_per_m2": 2.81, "asymmetry": 0.08}, "C13": {"Vzz_1e21_V_per_m2": 2.89, "asymmetry": 0.13}, "C14": {"Vzz_1e21_V_per_m2": 2.33, "asymmetry": 0.31}, "C15": {"Vzz_1e21_V_per_m2": 2.87, "asymmetry": 0.03}, "C16": {"Vzz_1e21_V_per_m2": 3.04, "asymmetry": 0.15}, "C17": {"Vzz_1e21_V_per_m2": 2.28, "asymmetry": 0.73}, "N1": {"Vzz_1e21_V_per_m2": -7.58, "asymmetry": 0.11, "isotope": "14N", "quadrupole_coupling_size_MHz": 3.75, "highest_NQR_line_MHz": 2.91}, "N2": {"Vzz_1e21_V_per_m2": -5.02, "asymmetry": 0.35, "isotope": "14N", "quadrupole_coupling_size_MHz": 2.48, "highest_NQR_line_MHz": 2.08}, "N3": {"Vzz_1e21_V_per_m2": -4.48, "asymmetry": 0.31, "isotope": "14N", "quadrupole_coupling_size_MHz": 2.22, "highest_NQR_line_MHz": 1.84}, "H1": {"Vzz_1e21_V_per_m2": 2.89, "asymmetry": 0.05, "isotope": "2H", "quadrupole_coupling_size_MHz": 0.2, "highest_NQR_line_MHz": 0.152}, "H2": {"Vzz_1e21_V_per_m2": 2.84, "asymmetry": 0.04, "isotope": "2H", "quadrupole_coupling_size_MHz": 0.196, "highest_NQR_line_MHz": 0.149}, "H3": {"Vzz_1e21_V_per_m2": 2.88, "asymmetry": 0.05, "isotope": "2H", "quadrupole_coupling_size_MHz": 0.199, "highest_NQR_line_MHz": 0.152}, "H4": {"Vzz_1e21_V_per_m2": 2.94, "asymmetry": 0.09, "isotope": "2H", "quadrupole_coupling_size_MHz": 0.203, "highest_NQR_line_MHz": 0.157}, "H5": {"Vzz_1e21_V_per_m2": 2.75, "asymmetry": 0.05, "isotope": "2H", "quadrupole_coupling_size_MHz": 0.19, "highest_NQR_line_MHz": 0.145}, "H6": {"Vzz_1e21_V_per_m2": 2.65, "asymmetry": 0.07, "isotope": "2H", "quadrupole_coupling_size_MHz": 0.183, "highest_NQR_line_MHz": 0.14}, "H7": {"Vzz_1e21_V_per_m2": 2.64, "asymmetry": 0.06, "isotope": "2H", "quadrupole_coupling_size_MHz": 0.182, "highest_NQR_line_MHz": 0.14}, "H8": {"Vzz_1e21_V_per_m2": 2.97, "asymmetry": 0.09, "isotope": "2H", "quadrupole_coupling_size_MHz": 0.205, "highest_NQR_line_MHz": 0.159}, "H9": {"Vzz_1e21_V_per_m2": 2.82, "asymmetry": 0.05, "isotope": "2H", "quadrupole_coupling_size_MHz": 0.195, "highest_NQR_line_MHz": 0.149}, "H10": {"Vzz_1e21_V_per_m2": 2.9, "asymmetry": 0.06, "isotope": "2H", "quadrupole_coupling_size_MHz": 0.2, "highest_NQR_line_MHz": 0.153}, "H11": {"Vzz_1e21_V_per_m2": 2.84, "asymmetry": 0.07, "isotope": "2H", "quadrupole_coupling_size_MHz": 0.196, "highest_NQR_line_MHz": 0.151}, "H12": {"Vzz_1e21_V_per_m2": 2.85, "asymmetry": 0.07, "isotope": "2H", "quadrupole_coupling_size_MHz": 0.197, "highest_NQR_line_MHz": 0.151}, "H13": {"Vzz_1e21_V_per_m2": 2.85, "asymmetry": 0.07, "isotope": "2H", "quadrupole_coupling_size_MHz": 0.197, "highest_NQR_line_MHz": 0.151}, "S": {"Vzz_1e21_V_per_m2": 17.1, "asymmetry": 0.9, "isotope": "33S", "quadrupole_coupling_size_MHz": 28.7, "highest_NQR_line_MHz": 16.2}, "Cl": {"Vzz_1e21_V_per_m2": 8.43, "asymmetry": 0.42, "Vzz_axis": "towards a neighbouring Ag", "isotope": "35Cl", "quadrupole_coupling_size_MHz": 16.6, "highest_NQR_line_MHz": 8.56}}}, "ground_state": {"method": "r²SCAN+rVV10", "program": "dft", "energy_above_hull_meV_per_atom": 247, "magnetic_order": "none"}, "notes_on_the_results": {"notes": ["By Löwdin's projections, Cl's p orbital along the axis of Vzz holds 1.80 electrons, and the two across it 1.93 each on average. These counts move charge from anions to cations, so they compare only between sites with like neighbours, and to about 0.03 electron. In our tests an imbalance of under 0.2 electron followed the gradient poorly.", "Where the asymmetry is near 1, Vzz's sign and axis say little."]}, "run_times": {"this_property": ["r²SCAN+rVV10 single point with electric field gradients (72 atoms, 4×4×4 k-mesh): 65 s on 16 vCPUs (Intel Xeon).", "r²SCAN+rVV10 single point (72 atoms, 4×4×4 k-mesh): 63 s on 16 vCPUs (Intel Xeon).", "Together these used 34 vCPU-minutes."]}}